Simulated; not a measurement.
{"formula": "Rh2S3", "space_group": "R-3", "property": "effective masses", "method": {"name": "r²SCAN without spin–orbit coupling or phonons, as the bare bands' conductivity masses, averaged over each edge's carriers at 300 K", "program": "The DFT code and BoltzTraP2 26.3.1", "known_error": "We have no test on the edges of a gap that may lie between d levels, whose masses depend strongly on the functional."}, "notes": ["A carrier's mass is the harmonic mean over directions.", "The distance to the next band is the least at one k-point, among the states within 0.1 eV of the edge.", "Coordinates of k are in the reciprocal axes of the conventional cell."], "caution": "Some of these results are doubtful; see the notes after them.", "values": {"electron_mass_mₑ": 0.66, "electron_masses_by_direction_mₑ": {"in the ab plane": 0.9, "along c": 0.43}, "electron_density_of_states_mass_mₑ": 1.6, "effective_density_of_conduction_states_at_300_K_per_cm3": 5.1e+19, "conduction_bottom_at": "Γ", "distance_to_the_next_conduction_band_eV": 0.0, "hole_mass_mₑ": 1.5, "hole_masses_by_direction_mₑ": {"in the ab plane": 1.2, "along c": 2.4}, "hole_density_of_states_mass_mₑ": 7.0, "effective_density_of_valence_states_at_300_K_per_cm3": 4.7e+20, "valence_top_at": "near k = (0.12, 0.21, 1.09)", "distance_to_the_next_valence_band_eV": 0.09}, "structure": {"cell": {"a": 6.055, "c": 16.416}, "sites": [["Rh", "3a", 0, 0, 0], ["Rh", "3b", 0, 0, 0.5], ["Rh", "6c", 0, 0, 0.1819], ["S", "18f", 0.0127, 0.3138, 0.0921]], "relaxed_in": "r²SCAN", "starting_structure": "a calculated one from the Alexandria database"}, "ground_state": {"method": "r²SCAN", "program": "dft", "energy_above_hull_meV_per_atom": 72, "magnetic_order": "none"}, "notes_on_the_results": {"notes": ["Two bands meet at the conduction bottom, to within 5 meV.", "HSE06 puts the valence top near k = (0.29, 0, 0.5), so the holes' masses may differ from these.", "The gap of these bands, 0.23 eV, is well under HSE06's with spin–orbit coupling, 0.73, but HSE06 can overstate the gaps of such compounds, so either may be the nearer.", "The remaining notes are on the crystal's structure and ground state.", "The crystal lies 72 meV per atom above another structure of this formula, a measured one (COD 9007492) in space group Pbcn.", "In r²SCAN, a gap as narrow as this crystal's is often half the real one, or less."]}, "run_times": {"this_property": ["r²SCAN single point with band energies, 2 runs (10 atoms, 5×5×5 k-mesh): 7 s (bands at 2 k-points) and 21 s (bands at 60 k-points) on 4 vCPUs (Intel Xeon).", "r²SCAN single point with band energies, 4 runs (10 atoms, 5×5×5 k-mesh): from 6 s (bands at 291 k-points) to 10 s (bands at 320 k-points) on 16 vCPUs, summing to 28 s.", "BoltzTraP2, band interpolation and Boltzmann transport (10 atoms, 5 bands, 559 irreducible k-points): 10 s on 4 vCPUs (Intel Xeon).", "Together these used 10 vCPU-minutes."]}}